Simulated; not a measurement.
{"formula": "Na4CeIn3S8", "space_group": "R-3m", "property": "band gap", "method": {"name": "HSE06, without phonons or spin–orbit coupling", "program": "dft", "known_error": "We have no test on such magnets, and in our tests on 44 magnetic insulators of 3d metals HSE06 missed the measured gap by 0.7 eV on average."}, "notes": ["Whether the gap is direct is left open, since the calculated cell is nearly 4 copies of a smaller one, whose bands it folds together.", "HSE06 with spin–orbit coupling isn't set up here for magnets.", "Spin–orbit coupling, which is left out, splits a partly filled f shell, and may change this gap markedly.", "The remaining notes are on the crystal's structure and ground state.", "r²SCAN leaves the 4f electron of trivalent Ce at the Fermi level, which can make an insulator a metal. A partly filled 4f shell has several states in r²SCAN, and a calculation can end in one that is up to 0.1 eV per atom above the lowest.", "r²SCAN can give a metal moments that are too large, or that the real one lacks, and can choose the wrong order."], "caution": "The crystal's structure or ground state is in some doubt; see the notes after the results.", "structure": {"cell": {"a": 7.793, "c": 20.055}, "sites": [["Na", "3a", 0, 0, 0], ["Na", "9e", 0.5, 0, 0], ["Ce", "3b", 0, 0, 0.5], ["In", "9d", 0.5, 0, 0.5], ["S", "6c", 0, 0, 0.2382], ["S", "18h", 0.1588, 0.8412, 0.0902]], "relaxed_in": "r²SCAN", "starting_structure": "a calculated one from the Alexandria database"}, "values": {"band_gap_eV": 2.0, "gap_type": null, "least_direct_gap_eV": null, "band_gap_with_spin_orbit_eV": null}, "ground_state": {"method": "r²SCAN", "program": "dft", "energy_above_hull_meV_per_atom": 34, "band_gap_eV": 0.0, "magnetic_order": "ferromagnetic", "kind_of_order_is_decided_in_this_method": false}, "notes_on_the_results": {"notes": ["The structure was relaxed as a metal's, since r²SCAN leaves it no gap.", "The remaining notes are on the crystal's structure and ground state.", "The magnetic order is undecided, since the lowest states are too close to rank with confidence. The spins lie 7.8 Å or more apart and hardly couple, so they would be paramagnetic at all but the lowest temperatures.", "The ground state's Fermi level lies about 0.1 eV above a gap of about 2.0 eV, with 1 electron between them for every 16 atoms."]}, "run_times": {"this_property": ["HSE06 single point with band energies, with its SCF unconverged, 2 runs (16 atoms, 50 k-points, bands at 4 k-points, spin-polarised): 72 s to 3.0 min each on 16 vCPUs (Intel Xeon).", "PBEsol+U single point, 2 runs (16 atoms, 2×2×2 k-mesh, spin-polarised): 10 to 11 s each on 4 vCPUs (Intel Xeon).", "PBEsol+U search for the lowest filling of the orbitals (16 atoms, 2×2×2 k-mesh, spin-polarised, light settings): 12 s on 4 vCPUs (Intel Xeon).", "HSE06 single point with band energies (16 atoms, 50 k-points, bands at 4 k-points, spin-polarised): 2.4 min on 32 vCPUs (Intel Xeon).", "Together these used 2.4 vCPU-hours."]}}